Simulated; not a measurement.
{"material": "amorphous SiO₂/largely crystalline HfO₂ with an oxide layer of Cs", "family": "dipole layers between amorphous silica and largely crystalline hafnia", "design": {"dopant": "Cs", "codopant": null, "share": 50}, "added_cations_1e14_per_cm2": {"Cs": 7.26}, "method": "Learned potentials made this structure. NEP89 quenched the two films, and PET-MAD relaxed them, and then, with every mass set to 25 u, melted the middle of the stack at 5000 K, held it at 3200 K for 4.5 ps, cooled it to 1400 K in 9 ps and then to 100 K, and relaxed it. r²SCAN at 500 eV (PAW, Γ point, dipole correction) then relaxed it for up to 12 steps, towards 0.12 eV/Å. Atoms tagged 0 stayed where the potentials put them, and those tagged 2 moved as one body. The undoped stacks' and crystalline oxides' values were calculated beforehand in the DFT code, with the same PAW files. A threshold shift is the vacuum step of a blank, which is the same stack with a layer of HfO₂, less this stack's.", "check_against_measurements": "This method missed its check: for six elements, differences between mean shifts were 0.32 V off, where 0.25 was allowed and predicting no change gives 0.44. That supports a large change's direction, and not its size. The other quantities are unchecked. No measured shift was compared for Cs.", "limits": "There is no silicon channel, gate metal or fixed charge, and the layer was put at the interface by hand. The potentials have no explicit long-range electrostatics. PET-MAD's energies favour large dipoles more than r²SCAN's do, so it probably exaggerates differences between layers. The slab's free faces can set its gap. The melt's height is fixed by an assumed volume for each oxide, which the added thickness mostly repeats.", "note": "This is one small glass. Its step scatters from glass to glass by 0.6 to 1.2 V, depending on the layer, so only the mean of many is a prediction. A state's shares are as the DFT code divides it among the atoms, and another division would give other shares.", "zero_of_the_shifts": "The blank only adds HfO₂ to HfO₂, which should shift nothing, yet its vacuum step lies 0.26 ± 0.05 V from that of the stack with no layer, for an unknown cause. So the zero of these shifts is unsure by about that much, and those from the blank were mostly more negative than the measured ones.", "threshold_shift_of_all_cells_V": {"mean": -2.41, "standard_error": 0.131, "cells": 118, "mean_from_the_stack_with_no_layer": -2.133}, "r2SCAN": {"vacuum_step_hafnia_less_silica_eV": 0.353, "slab_gap_eV": 3.54, "highest_filled_state_shares": {"Si": 0.0, "O": 0.95, "Hf": 0.05, "Cs": 0.0}, "lowest_empty_state_shares": {"Si": 0.2, "O": 0.64, "Hf": 0.01, "Cs": 0.14}, "threshold_shift_V": -2.375, "largest_force_left_eV_per_angstrom": 0.209, "dopants": {"Cs": {"effective_coordination_number": 5.03, "oxygen_bond_angstrom": 3.06, "share_of_its_oxygens_on_Si": 0.61, "share_of_its_oxygens_on_Hf": 0.39}}, "Si_O_Si_bridges": 47, "oxygens_on_one_Si": 3, "O_O_bonds": 0}, "structure_from_the_learned_potentials": {"cell_angstrom": [10.5, 10.5, 31.0], "elements": "Si O Si O Si O Si Si O O O Si O Si O O O Si O O O O Si O Si O O O O Si O O O O O O Si Si Si Si Si O O O O O Si O O O O O O O O O Si O O O Si Si O O O Si O Si O O Si Si O O Hf Hf O O Hf O Hf O O O O Hf Hf O Hf O Hf O O Hf O O O O O Hf O Hf O O O O Hf O O O O Hf O O Hf O O Hf Hf O O Hf O Hf Hf O Hf O O O Hf O O O Hf O O O O O O Hf Hf O Cs O O Cs Cs Cs Cs Cs Cs O O Cs", "tags": "010100001111110111111101100110010010111010000111100000100001010011010010121221122121122112221112211121211111221211112211122212121221221222121222111111111111", "positions_angstrom": [[3.743, 9.258, 7.513], [5.105, 3.935, 11.123], [0.996, 9.025, 6.672], [3.926, 1.672, 11.117], [5.669, 6.847, 7.679], [3.729, 0.395, 7.727], [1.188, 6.043, 6.352], [9.689, 3.949, 6.121], [8.38, 9.34, 12.877], [2.019, 8.17, 12.6], [10.207, 3.769, 12.348], [8.742, 1.277, 9.556], [1.199, 7.377, 10.279], [1.241, 4.018, 11.376], [6.398, 7.084, 9.104], [7.977, 6.951, 13.822], [4.119, 2.272, 13.814], [6.535, 6.312, 14.45], [0.261, 4.531, 10.114], [8.953, 0.031, 10.609], [5.947, 5.558, 13.032], [1.895, 2.784, 12.388], [3.985, 4.706, 6.474], [8.912, 1.46, 12.842], [3.226, 1.838, 12.608], [5.349, 4.508, 5.548], [6.988, 3.467, 7.382], [8.794, 2.591, 10.463], [2.8, 0.226, 12.914], [10.188, 5.199, 8.786], [9.614, 4.097, 7.748], [0.273, 10.189, 12.673], [8.946, 6.193, 9.071], [3.477, 3.138, 6.712], [1.622, 5.506, 12.113], [4.702, 2.614, 8.794], [6.394, 4.513, 11.899], [8.578, 7.735, 12.582], [4.043, 3.064, 10.252], [4.295, 1.884, 7.409], [8.889, 2.92, 12.06], [2.595, 9.152, 6.364], [4.532, 5.652, 7.724], [8.241, 4.316, 5.415], [0.747, 9.041, 8.282], [2.602, 3.797, 10.255], [1.109, 7.002, 11.856], [7.865, 7.598, 11.127], [10.115, 7.252, 12.425], [8.18, 1.117, 6.377], [0.695, 7.567, 6.005], [9.844, 1.242, 8.387], [0.072, 10.287, 6.183], [0.232, 5.026, 5.535], [1.792, 9.895, 10.602], [2.716, 5.594, 5.948], [6.854, 4.629, 6.23], [5.634, 1.477, 6.597], [7.288, 1.22, 8.788], [7.452, 3.477, 12.574], [9.772, 1.103, 6.735], [9.265, 0.026, 12.224], [5.046, 8.304, 7.176], [3.22, 8.6, 8.906], [6.963, 5.288, 15.58], [7.65, 6.485, 9.961], [6.85, 6.189, 6.74], [1.71, 8.7, 9.513], [0.929, 5.877, 7.963], [10.278, 2.436, 5.937], [1.748, 9.747, 12.215], [7.044, 1.832, 7.292], [5.545, 6.445, 20.536], [2.994, 3.052, 23.572], [5.376, 10.113, 21.328], [1.745, 6.543, 25.158], [5.848, 4.798, 25.582], [7.004, 0.928, 21.291], [2.828, 2.647, 21.54], [0.599, 4.794, 25.585], [1.746, 3.046, 25.158], [4.363, 1.289, 21.986], [8.243, 3.045, 23.572], [6.642, 4.606, 21.883], [6.671, 3.252, 19.734], [9.657, 8.294, 24.054], [6.995, 3.046, 25.159], [1.462, 6.794, 20.918], [5.248, 4.42, 20.31], [0.601, 8.294, 25.578], [4.408, 8.298, 24.054], [5.522, 10.047, 23.769], [3.802, 2.828, 19.739], [2.318, 3.973, 18.575], [1.274, 3.666, 20.698], [0.601, 1.296, 25.581], [8.242, 6.549, 23.572], [9.814, 10.325, 19.87], [3.02, 3.975, 16.834], [3.056, 0.506, 18.831], [3.042, 4.799, 25.53], [7.36, 6.505, 21.544], [0.271, 6.542, 23.769], [8.277, 6.012, 19.941], [3.499, 0.325, 17.022], [9.335, 3.263, 19.825], [8.533, 10.108, 21.466], [9.694, 8.421, 21.868], [0.273, 3.046, 23.768], [2.992, 10.045, 23.57], [9.485, 1.473, 21.893], [9.658, 4.794, 24.055], [0.572, 4.876, 18.348], [3.936, 4.663, 21.929], [0.186, 1.783, 20.082], [9.335, 4.787, 21.942], [8.292, 1.299, 25.53], [1.744, 10.044, 25.155], [7.971, 3.09, 21.328], [2.026, 9.345, 19.156], [1.803, 1.055, 21.03], [9.658, 1.296, 24.054], [5.85, 1.296, 25.584], [6.994, 6.547, 25.157], [3.41, 6.589, 21.312], [3.043, 8.296, 25.529], [0.542, 8.531, 20.196], [3.042, 1.298, 25.523], [4.232, 8.359, 21.897], [8.289, 4.797, 25.527], [4.408, 4.797, 24.055], [7.017, 8.706, 21.252], [8.293, 8.297, 25.53], [8.242, 10.048, 23.573], [10.233, 5.366, 20.081], [5.522, 3.046, 23.77], [2.993, 6.546, 23.572], [5.851, 8.299, 25.581], [1.446, 1.942, 18.486], [0.269, 10.045, 23.768], [10.196, 7.323, 19.044], [4.41, 1.296, 24.053], [6.996, 10.046, 25.159], [5.522, 6.548, 23.767], [5.349, 10.254, 14.784], [3.498, 5.479, 19.47], [5.512, 7.452, 14.859], [5.598, 9.743, 10.689], [3.464, 7.575, 17.27], [7.421, 7.879, 17.982], [5.771, 2.916, 16.771], [3.404, 5.091, 14.341], [1.47, 1.649, 15.534], [4.792, 10.237, 19.521], [7.268, 5.131, 10.686], [9.791, 5.114, 15.705]]}, "structure_after_r2SCAN": {"cell_angstrom": [10.5, 10.5, 31.0], "elements": "Si O Si O Si O Si Si O O O Si O Si O O O Si O O O O Si O Si O O O O Si O O O O O O Si Si Si Si Si O O O O O Si O O O O O O O O O Si O O O Si Si O O O Si O Si O O Si Si O O Hf Hf O O Hf O Hf O O O O Hf Hf O Hf O Hf O O Hf O O O O O Hf O Hf O O O O Hf O O O O Hf O O Hf O O Hf Hf O O Hf O Hf Hf O Hf O O O Hf O O O Hf O O O O O O Hf Hf O Cs O O Cs Cs Cs Cs Cs Cs O O Cs", "tags": "010100001111110111111101100110010010111010000111100000100001010011010010121221122121122112221112211121211111221211112211122212121221221222121222111111111111", "positions_angstrom": [[3.743, 9.258, 7.513], [5.144, 3.81, 11.121], [0.996, 9.025, 6.672], [3.895, 1.607, 11.148], [5.669, 6.847, 7.679], [3.729, 0.395, 7.727], [1.188, 6.043, 6.352], [9.689, 3.949, 6.121], [8.375, 9.315, 12.884], [1.99, 8.188, 12.611], [10.234, 3.732, 12.323], [8.725, 1.267, 9.555], [1.192, 7.392, 10.287], [1.269, 4.01, 11.379], [6.398, 7.084, 9.104], [7.901, 6.884, 13.734], [4.146, 2.225, 13.859], [6.294, 6.546, 14.191], [0.282, 4.531, 10.105], [8.959, 0.03, 10.602], [5.819, 5.629, 12.848], [1.939, 2.814, 12.43], [3.985, 4.706, 6.474], [8.857, 1.467, 12.831], [3.235, 1.816, 12.654], [5.349, 4.508, 5.548], [6.988, 3.467, 7.382], [8.762, 2.591, 10.458], [2.733, 0.232, 12.968], [10.188, 5.199, 8.786], [9.614, 4.097, 7.748], [0.226, 10.204, 12.662], [8.946, 6.193, 9.071], [3.477, 3.138, 6.712], [1.641, 5.512, 12.102], [4.702, 2.614, 8.794], [6.384, 4.512, 11.848], [8.576, 7.721, 12.566], [4.044, 2.982, 10.27], [4.295, 1.884, 7.409], [8.886, 2.927, 12.046], [2.595, 9.152, 6.364], [4.532, 5.652, 7.724], [8.241, 4.316, 5.415], [0.747, 9.041, 8.282], [2.619, 3.76, 10.268], [1.103, 7.001, 11.863], [7.896, 7.589, 11.1], [10.11, 7.218, 12.45], [8.18, 1.117, 6.377], [0.695, 7.567, 6.005], [9.844, 1.242, 8.387], [0.072, 10.287, 6.183], [0.232, 5.026, 5.535], [1.783, 9.903, 10.613], [2.716, 5.594, 5.948], [6.854, 4.629, 6.23], [5.634, 1.477, 6.597], [7.288, 1.22, 8.788], [7.507, 3.594, 12.607], [9.772, 1.103, 6.735], [9.212, 0.025, 12.215], [5.046, 8.304, 7.176], [3.22, 8.6, 8.906], [6.354, 5.645, 15.498], [7.648, 6.485, 9.947], [6.85, 6.189, 6.74], [1.712, 8.713, 9.519], [0.929, 5.877, 7.963], [10.278, 2.436, 5.937], [1.701, 9.765, 12.227], [7.044, 1.832, 7.292], [4.578, 6.279, 20.467], [1.995, 2.872, 23.494], [4.383, 9.943, 21.252], [0.746, 6.364, 25.08], [4.85, 4.618, 25.504], [6.02, 0.75, 21.213], [1.857, 2.479, 21.468], [-0.4, 4.614, 25.507], [0.747, 2.866, 25.08], [3.368, 1.111, 21.904], [7.245, 2.865, 23.495], [5.684, 4.449, 21.814], [5.707, 3.105, 19.663], [8.658, 8.114, 23.976], [5.997, 2.866, 25.081], [0.437, 6.556, 20.865], [4.278, 4.27, 20.27], [-0.398, 8.114, 25.501], [3.409, 8.118, 23.976], [4.524, 9.868, 23.691], [2.84, 2.67, 19.678], [1.409, 3.763, 18.482], [0.3, 3.478, 20.599], [-0.398, 1.116, 25.503], [7.244, 6.369, 23.494], [8.844, 10.136, 19.794], [2.132, 3.853, 16.731], [2.032, 0.268, 18.812], [2.043, 4.619, 25.452], [6.384, 6.374, 21.476], [-0.728, 6.362, 23.691], [7.358, 5.879, 19.906], [2.297, -0.094, 16.982], [8.367, 3.088, 19.718], [7.538, 9.944, 21.391], [8.661, 8.216, 21.787], [-0.725, 2.866, 23.69], [1.993, 9.865, 23.493], [8.513, 1.304, 21.797], [8.659, 4.614, 23.977], [-0.324, 4.698, 18.265], [2.945, 4.492, 21.855], [-0.787, 1.602, 19.994], [8.393, 4.56, 21.854], [7.294, 1.12, 25.452], [0.746, 9.864, 25.078], [7.013, 2.935, 21.262], [1.101, 9.088, 19.264], [0.849, 0.882, 20.898], [8.66, 1.117, 23.977], [4.851, 1.116, 25.506], [5.995, 6.367, 25.079], [2.406, 6.425, 21.238], [2.044, 8.116, 25.451], [-0.487, 8.315, 20.162], [2.043, 1.118, 25.446], [3.237, 8.188, 21.808], [7.291, 4.617, 25.449], [3.409, 4.617, 23.977], [6.022, 8.543, 21.184], [7.294, 8.117, 25.452], [7.243, 9.868, 23.495], [9.301, 5.147, 20.014], [4.523, 2.867, 23.692], [1.994, 6.367, 23.494], [4.852, 8.119, 25.503], [0.484, 1.761, 18.38], [-0.73, 9.865, 23.691], [9.288, 7.16, 18.892], [3.411, 1.116, 23.975], [5.997, 9.866, 25.082], [4.523, 6.368, 23.689], [4.642, 10.261, 15.483], [2.524, 5.316, 19.39], [5.414, 7.86, 14.19], [5.2, 9.069, 11.589], [1.746, 7.344, 17.155], [6.48, 7.677, 17.905], [5.402, 3.195, 16.796], [3.313, 4.979, 14.412], [0.798, 1.607, 15.351], [3.842, 10.117, 19.429], [7.243, 5.111, 10.62], [9.254, 4.936, 15.588]]}, "run_times": ["melt and quench of 2 cells with the learned potential PET-MAD, 64 runs (156 atoms): 2,062 to 5,764 s each on 4 vCPUs (AMD EPYC, Intel Xeon).", "r²SCAN relaxation, 125 runs (156 atoms): 145 to 1,074 s each on 16 vCPUs (AMD EPYC, Intel Xeon).", "HSE06 single point, 4 runs (156 atoms): 440 to 993 s each on 16 vCPUs (AMD EPYC, Intel Xeon)."]}